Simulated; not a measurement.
{"formula": "Li5CrBr8", "space_group": "Cmmm", "property": "effective masses", "method": {"name": "r²SCAN+U without spin–orbit coupling or phonons, as the bare bands' conductivity masses, averaged over each edge's carriers at 300 K", "program": "The DFT code and BoltzTraP2 26.3.1"}, "notes": ["A carrier's mass is the harmonic mean over directions.", "The distance to the next band is the least at one k-point, among the states within 0.1 eV of the edge.", "A density-of-states mass is that of one band with both spins which would hold as many carriers.", "The moments are held in their order, which a real crystal may have lost at 300 K. Another order, even of nearly the same energy, can halve or double a heavy mass.", "Values are capped at 50 mₑ. A heavier mass is only rough, and the interpolation's noise can make it far too light.", "These masses can depend strongly on the U, and with the same U two codes differed by a quarter in one of our tests. Real carriers in such a crystal may hop as small polarons, which are left out.", "Coordinates of k are in the reciprocal axes of the conventional cell.", "The remaining notes are on the crystal's structure and ground state.", "In our tests on five chlorides and bromides, the gap in r²SCAN with a U was up to 1.5 eV too narrow.", "r²SCAN+U can choose the wrong magnetic order, or give one to a crystal that really has none."], "caution": "Some of these results are doubtful; see the notes after them.", "values": {"electron_mass_mₑ": 3.2, "electron_masses_by_direction_mₑ": {"along c": 2.0, "along a": 2.3, "along b": "over 50"}, "electron_density_of_states_mass_mₑ": 3.7, "effective_density_of_conduction_states_at_300_K_per_cm3": 1.8e+20, "conduction_bottom_at": "zone-boundary point k = (0.5, 0.5, 0.5)", "distance_to_the_next_conduction_band_of_its_spin_eV": 0.05, "distance_to_the_conduction_bottom_of_the_other_spin_eV": 1.61, "hole_mass_mₑ": 2.9, "hole_masses_by_direction_mₑ": {"along b": 2.0, "along a": 3.3, "along c": 4.0}, "hole_density_of_states_mass_mₑ": 4.5, "effective_density_of_valence_states_at_300_K_per_cm3": 2.4e+20, "valence_top_at": "near k = (0, 0.55, 0.5)", "distance_to_the_next_valence_band_of_its_spin_eV": 0.0, "distance_to_the_valence_top_of_the_other_spin_eV": 0.03}, "structure": {"cell": {"a": 7.745, "b": 10.825, "c": 7.715}, "sites": [["Li", "2a", 0, 0, 0], ["Li", "8m", 0.25, 0.25, 0.2337], ["Cr", "2d", 0, 0, 0.5], ["Br", "4i", 0, 0.2522, 0], ["Br", "4j", 0, 0.234, 0.5], ["Br", "8o", 0.2316, 0, 0.2682]], "relaxed_in": "r²SCAN+U (U = 1 eV on Cr)", "starting_structure": "a calculated one, made by putting other elements into a structure from the Materials Project or the Crystallography Open Database and relaxing it with the learned potential PET-OMat"}, "ground_state": {"method": "r²SCAN+U", "program": "dft", "energy_above_hull_meV_per_atom": 4, "magnetic_order": "ferromagnetic", "kind_of_order_is_decided_in_this_method": false}, "notes_on_the_results": {"notes": ["Electrons, whose edge lies at the zone-boundary point k = (0.5, 0.5, 0.5): 2.04 mₑ along c, 2.32 along a and 51 along b, with a harmonic mean of 3.19. Their density-of-states mass, that of one band with both spins which would hold as many carriers as all their valleys do, is 3.66 mₑ. At the edge's own wavevector, the next band of its spin lies 0.19 eV higher. Among the states within 0.1 eV of the edge, that vertical distance falls to about 0.05 eV. The other spin's edge lies about 1.61 eV higher.", "The remaining notes are on the crystal's structure and ground state.", "The magnetic order is undecided, since the lowest states are too close to rank with confidence.", "The gap depends on the order: in r²SCAN+U and on the same k-points, another state, with opposed spins and no net moment, has a gap that is 0.10 eV wider."], "on_the_method": {"known_error": "We have no test on magnets or on bands as narrow as its electrons', whose masses depend strongly on the functional and the U, and whose real carriers often hop as small polarons."}}, "run_times": {"this_property": ["r²SCAN+U single point with band energies, 6 runs (14 atoms, 128 k-points, spin-polarised): from 9 s (bands at 42 k-points) to 90 s (bands at 320 k-points) on 16 vCPUs, summing to 3.8 min.", "BoltzTraP2, band interpolation and Boltzmann transport (14 atoms, 17 bands, 582 irreducible k-points): 20 s on 4 vCPUs (AMD EPYC).", "Together these used 62 vCPU-minutes."]}}